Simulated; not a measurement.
{"formula": "BiCuO3", "space_group": "P2_1/c", "property": "band gap under pressure", "method": {"name": "r²SCAN, from cells of slightly less and more volume with the shape and atoms relaxed, at 0 K", "program": "dft", "known_error": "In our tests of r²SCAN on nine mostly stiff crystals without moments, the gap's dE/d ln V was on average 1.0 eV from the measured one and its dE/dP 7 meV per GPa, though a soft crystal's error per GPa can be many times that."}, "notes": ["The slopes leave out spin–orbit coupling, which can change them.", "The remaining notes are on the crystal's structure and ground state.", "r²SCAN binds monovalent Cu in oxides too weakly against divalent Cu and the metal, by about 0.1 eV for each Cu atom in our test against measurement. So it makes Cu₂O unstable against CuO and Cu, though the real one is stable.", "r²SCAN puts Cu's and Ag's filled d levels too high, so such a compound's gap is typically 0.8 to 1.5 eV too narrow, and can close."], "caution": "Some of these results are doubtful; see the notes after them.", "structure": {"cell": {"a": 6.243, "b": 5.168, "c": 8.63, "beta": 102.12}, "sites": [["Bi", "4e", 0.1897, 0.2059, 0.1538], ["Cu", "4e", 0.4043, 0.7162, 0.0534], ["O", "4e", 0.13, 0.6886, 0.5639], ["O", "4e", 0.3147, 0.0999, 0.4556], ["O", "4e", 0.4975, 0.0002, 0.8292]], "relaxed_in": "r²SCAN", "starting_structure": "a calculated one from the Alexandria database"}, "values": {"gap_slope_with_pressure_meV_per_GPa": -11.8, "gap_slope_with_log_volume_eV": 0.54, "least_direct_gap_slope_with_log_volume_eV": 0.98, "hydrostatic_bulk_modulus_GPa": 45.9}, "ground_state": {"method": "r²SCAN", "program": "dft", "energy_above_hull_meV_per_atom": 52, "band_gap_eV": 0.67, "band_gap_with_spin_orbit_eV": 0.64, "magnetic_order": "none"}, "notes_on_the_results": {"notes": ["With 2% less and more volume (steps of 0.02 in ln V), and the shape and atoms relaxed, the pressure changes by +0.99 and −0.85 GPa, which is a bulk modulus of 45.9 GPa. Each 1% of volume changes a by 0.40%, b by 0.22% and c by 0.44%, and the angles too.", "The r²SCAN gap changes by −11 meV when squeezed and by +11 meV when stretched, so dE/d ln V is 0.54 eV and dE/dP is −11.8 meV per GPa.", "The least direct gap changes by −21 meV when squeezed and by +19 meV when stretched, so its dE/d ln V is 0.98 eV and its dE/dP is −21.5 meV per GPa.", "A slope of under 1 eV in the volume is within the method's error, so even its sign is unsure."]}, "run_times": {"this_property": ["r²SCAN relaxation in a fixed cell, 7 runs (20 atoms, 150 k-points): from 17 s (2 steps) to 42 s (6 steps) on 16 vCPUs (AMD EPYC), summing to 3.1 min.", "r²SCAN single point with band energies, 3 runs (20 atoms, 80 k-points): from 13 s (bands at 62 k-points) to 15 s (bands at 63 k-points) on 16 vCPUs (AMD EPYC), summing to 42 s.", "Together these used 61 vCPU-minutes."]}}